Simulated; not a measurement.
{"formula": "SrVOSe2", "space_group": "C2/m", "property": "relaxed structure and formation energy", "method": {"name": "r²SCAN", "program": "dft", "known_error": "On magnetic metals in our tests, it missed measured formation enthalpies by 0.08 eV per atom and volumes by 2% on average. Its competing phases and elements may have used any of our builds. Put on one zero, their energies agreed within 0.13 meV per atom in nine of ten, but about one magnetic run in fifty ended in another state."}, "notes": ["The hull is built from a list of measured and predicted phases of these elements, in the same method. Most of those were relaxed by a learned potential and then loosely by DFT, which in a few left the potential's cell as it was.", "In our tests the cohesive energies of 22 transition metals missed by 0.4 eV per atom on average, and a compound carries its elements' errors in proportion.", "The states at the Fermi level are averaged over about 0.1 eV.", "A label such as V1 counts that element's sites, in the structure's order.", "Our list of phases has no other structure of this formula, so none was compared.", "Without a U, r²SCAN can turn an insulating sulfide or selenide with moments into a metal, as r²SCAN did GaV₄S₈ in our tests, though most such metals had no gap in HSE06 either.", "r²SCAN can give a metal moments that are too large, or that the real one lacks, and can choose the wrong order."], "caution": "Some of these results are doubtful; see the notes after them.", "values": {"formation_energy_eV_per_atom": -1.914, "energy_above_hull_meV_per_atom": 98, "cohesive_energy_eV_per_atom": 4.79, "band_gap_eV": 0.0, "states_at_fermi_level_per_eV_per_atom": 0.28, "unenhanced_sommerfeld_coefficient_mJ_per_K2_per_mol_of_atoms": 0.66, "density_g_per_cm3": 5.31, "volume_Å3_per_atom": 19.54, "magnetic_order": "ferromagnetic", "kind_of_order_is_decided_in_this_method": false, "net_moment_μB_per_formula_unit": 1.13, "dimensions_of_bonding": 3, "is_polar": false, "nearest_neighbours_Å": {"V–O": 1.78, "Sr–O": 2.49, "V–Se": 2.52}, "neighbours": {"Sr": "3 O (2 at 2.49 and 1 at 2.57 Å) and 6 Se at 3.22 to 3.34 Å [1 more Se at 4.05 Å]", "V1": "6 Se (4 at 2.52 and 2 at 2.61 Å) [VSe₆ octahedron, angles 80 to 100°]", "V2": "2 O at 1.78 Å (180° apart) and 4 Se at 2.66 Å [VO₂Se₄ octahedron, uneven bonds]", "O": "1 V at 1.78 Å and 3 Sr (2 at 2.49 and 1 at 2.57 Å)", "Se1": "3 V (1 at 2.61 and 2 at 2.66 Å) and 3 Sr (2 at 3.26 and 1 at 3.27 Å)", "Se2": "2 V at 2.52 Å (100° apart) and 3 Sr (2 at 3.22 and 1 at 3.34 Å)"}, "shortest_distances_of_other_pairs_Å": {"Sr–V": 3.6, "Sr–Sr": 3.84, "V–V": 3.84}, "lowest_mixture_of_other_formulas": [{"formula": "SrSe", "space_group": "Fm-3m", "share_of_atoms": 0.4, "formation_energy_eV_per_atom": -2.376, "structure_is_from": "the Materials Project"}, {"formula": "V3O5", "space_group": "C2/c", "share_of_atoms": 0.32, "formation_energy_eV_per_atom": -2.672, "structure_is_from": "the Materials Project"}, {"formula": "V5Se8", "space_group": "C2/m", "share_of_atoms": 0.143, "formation_energy_eV_per_atom": -0.98, "structure_is_from": "the Materials Project"}, {"formula": "V2Se9", "space_group": "C2/c", "share_of_atoms": 0.137, "formation_energy_eV_per_atom": -0.478, "structure_is_from": "the Materials Project"}], "energy_above_that_mixture_meV_per_atom": 98}, "structure": {"cell": {"a": 11.821, "b": 3.844, "c": 8.598, "beta": 90}, "sites": [["Sr", "4i", 0.2303, 0, 0.6944], ["V", "2a", 0, 0, 0], ["V", "2d", 0, 0.5, 0.5], ["O", "4i", 0.3537, 0, 0.4488], ["Se", "4i", 0.0467, 0, 0.2968], ["Se", "4i", 0.3651, 0, 0.0358]], "relaxed_in": "r²SCAN", "before_relaxation": {"source": "a calculated one, made by putting other elements into a structure from the Materials Project or the Crystallography Open Database and relaxing it with the learned potential PET-OMat", "space_group": "C2/m", "cell": {"a": 11.996, "b": 3.847, "c": 8.641, "beta": 90.18}, "sites": [["Sr", "4i", 0.2302, 0, 0.6942], ["V", "2a", 0, 0, 0], ["V", "2d", 0, 0.5, 0.5], ["O", "4i", 0.3521, 0, 0.448], ["Se", "4i", 0.0462, 0, 0.2947], ["Se", "4i", 0.3658, 0, 0.0334]]}}, "notes_on_the_results": {"notes": ["A learned potential took the relaxation's first steps, and DFT finished it. Its relaxation looked for no distortion of lower symmetry, except any that an order of spins or orbitals brings. A separate calculation of its harmonic phonons, in the same method, gave an imaginary mode. That may mean that the crystal would distort at 0 K, but in a metal or a magnet it can also be only an error of that calculation. These values are for the structure as given.", "Through its 3 O and 6 Se, Sr shares faces with 2 Sr and 2 V, edges with 4 Sr and 4 V, and corners with 4 Sr and 4 V. Through its 6 Se, V1 shares faces with 2 Sr, edges with 4 Sr and 2 V, and corners with 4 Sr and 4 V (V–Se–V 127°). Through its 2 O and 4 Se, V2 shares faces with 2 Sr, edges with 4 Sr and 2 V, and corners with 4 Sr and 4 V (V–Se–V 127°).", "The formation energy is relative to fcc Sr (ferromagnetic in r²SCAN, unlike the real metal; the moments lower that metal by about 8 meV per Sr atom), bcc V, O₂ molecules and trigonal Se.", "The magnetic order is undecided, since the lowest states are too close to rank with confidence.", "Its electrons could fill whole bands, but these overlap the next by at least 0.97 eV."]}, "run_times": {"relaxation_and_ground_state": ["The learned potential PET-OMat, first guess at the structure, which DFT may not use (10 atoms): 9 s on 4 vCPUs (Intel Xeon).", "r²SCAN single point, 2 runs (10 atoms): 16 s (240 k-points, light settings) and 20 s (48 k-points, spin-polarised) on 4 vCPUs (AMD EPYC).", "r²SCAN single point, 15 runs (spin-polarised): from 11 s (10 atoms, 240 k-points, light settings) to 64 s (20 atoms, 120 k-points, light settings) on 16 vCPUs (AMD EPYC), summing to 6.3 min.", "r²SCAN relaxation, 2 runs (spin-polarised): 26 s (10 atoms, 240 k-points, 6 steps) and 56 s (20 atoms, 216 k-points, 5 steps) on 16 vCPUs (AMD EPYC).", "r²SCAN single point with band energies (10 atoms, 432 k-points, bands at 315 k-points, spin-polarised): 32 s on 16 vCPUs (AMD EPYC).", "Together these used 2.2 vCPU-hours."]}}